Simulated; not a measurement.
{"formula": "BaSrBe2Cl8", "space_group": "R-3", "property": "band gap", "method": {"name": "HSE06, without phonons or spin–orbit coupling, but for the values that name the coupling", "program": "dft"}, "notes": ["Coordinates of k are in the reciprocal axes of the conventional cell."], "values": {"band_gap_eV": 6.95, "gap_type": "indirect", "valence_top_at": "Γ", "conduction_bottom_at": "zone-boundary point k = (0, 0.5, 1)", "least_direct_gap_eV": 7.06, "least_direct_gap_at": "zone-boundary point k = (0, 0.5, 1)", "band_gap_with_spin_orbit_eV": 6.91}, "structure": {"cell": {"a": 6.164, "c": 26.467}, "sites": [["Ba", "3a", 0, 0, 0], ["Sr", "3b", 0, 0, 0.5], ["Be", "6c", 0, 0, 0.257], ["Cl", "6c", 0, 0, 0.3325], ["Cl", "18f", 0.0041, 0.3807, 0.4347]], "relaxed_in": "r²SCAN+rVV10", "starting_structure": "a calculated one from the Alexandria database"}, "ground_state": {"method": "r²SCAN+rVV10", "program": "dft", "energy_above_hull_meV_per_atom": 23, "band_gap_eV": 6.09, "magnetic_order": "none"}, "notes_on_the_results": {"notes": ["The gap with spin–orbit coupling is HSE06's, less the 0.04 eV that the coupling takes from the gap in r²SCAN on this structure."], "on_the_method": {"known_error": "In our tests on 19 halides to which it gave over 6 eV, HSE06 was 2 eV narrower than the measured gap on average."}}, "run_times": {"this_property": ["HSE06 single point with band energies (12 atoms, 25 k-points, bands at 4 k-points): 13 s on 16 vCPUs (Intel Xeon).", "r²SCAN single point, 2 runs (12 atoms): 10 s (32 k-points) and 24 s (196 k-points) on 4 vCPUs (Intel Xeon).", "r²SCAN single point with band energies, 2 runs (12 atoms, 32 k-points): 15 s (bands at 26 k-points) and 37 s (bands at 51 k-points) on 4 vCPUs (Intel Xeon).", "r²SCAN+SOC single point with band energies (12 atoms, 32 k-points, with a search for the band edges over many further k-points): 22 s on 16 vCPUs (Intel Xeon).", "Together these used 15 vCPU-minutes.", "Of these, the runs added for a study of the band edges with spin–orbit coupling (methods run: r²SCAN, r²SCAN+SOC) used 12 vCPU-minutes.", "A calculation may also rest on runs that weren't added for it."]}}